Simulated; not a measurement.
{"formula": "Sc5Te", "space_group": "Cm", "property": "magnetic moments under pressure", "method": {"name": "r²SCAN, from cells of slightly less and more volume with the shape and atoms relaxed, at 0 K", "program": "dft", "known_error": "In our tests of r²SCAN on three strongly magnetic metals, the net moment's fall with pressure was within 12% of the measured one in two of them, but three times too small in YFe₂, and in 29 crystals whose d ln m/d ln V was 1 or more, another meta-GGA found no magnetic order in half, and typically differed by a factor of two in the rest."}, "notes": ["The values leave out spin–orbit coupling."], "caution": "The crystal's structure or ground state is in some doubt; see the notes after the results.", "values": {"log_moment_slope_with_log_volume": 4.08, "hydrostatic_bulk_modulus_GPa": 58.9}, "structure": {"cell": {"a": 11.429, "b": 3.588, "c": 7.335, "beta": 105.96}, "sites": [["Sc", "2a", 0, 0, 0], ["Sc", "2a", 0.0174, 0, 0.5806], ["Sc", "2a", 0.3132, 0, 0.6755], ["Sc", "2a", 0.3511, 0, 0.2421], ["Sc", "2a", 0.6368, 0, 0.3294], ["Te", "2a", 0.6964, 0, 0.9239]], "relaxed_in": "r²SCAN", "starting_structure": "a calculated one from the Alexandria database"}, "ground_state": {"method": "r²SCAN", "program": "dft", "energy_above_hull_meV_per_atom": 123, "magnetic_order": "ferrimagnetic", "kind_of_order_is_decided_in_this_method": false}, "notes_on_the_results": {"notes": ["With 2% less and more volume (steps of 0.02 in ln V), and the shape and atoms relaxed, in the same magnetic order, the pressure changes by +1.22 and −1.13 GPa, which is a bulk modulus of 58.9 GPa. Each 1% of volume changes a by 0.37%, b by 0.27% and c by 0.35%, and the angles too.", "The integral of the spin density's size, which is 0.20 μB per atom, changes by −8.46% when squeezed and by +7.86% when stretched, so d ln m/d ln V is 4.08. The net moment changes by +0.002 and −0.001 μB per formula unit.", "The remaining notes are on the crystal's structure and ground state.", "DFT often gives a metal weak moments that the real one lacks, so this one's may not be real."]}, "run_times": {"this_property": ["r²SCAN relaxation in a fixed cell, 9 runs (6 atoms, 750 k-points, spin-polarised): from 1.7 min to 3.1 min (both of those: 3 steps) on 16 vCPUs (AMD EPYC), summing to 23 min."]}}